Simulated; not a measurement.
{"formula": "LaPdBi", "space_group": "P6_3/mmc", "property": "relaxed structure and formation energy", "method": {"name": "r²SCAN+rVV10", "program": "dft"}, "notes": ["A learned potential took the relaxation's first steps, and DFT finished it. No distortion of lower symmetry was looked for, except any that an order of spins or orbitals brings, so the crystal may be unstable against one.", "The hull is built from a list of measured and predicted phases of these elements, in the same method. Most of those were relaxed by a learned potential and then loosely by DFT, which in a few left the potential's cell as it was.", "In our tests the cohesive energies of 22 transition metals missed by 0.4 eV per atom on average, and a compound carries its elements' errors in proportion.", "Without spin–orbit coupling, which lowers free atoms of Tl, Pb, Bi and Po, the cohesive energy is too high.", "The states at the Fermi level are averaged over about 0.1 eV.", "The formation energy is relative to double hcp La, fcc Pd (ferromagnetic in r²SCAN+rVV10, unlike the real metal; the moments lower that metal by about 10 meV per Pd atom) and rhombohedral Bi."], "values": {"formation_energy_eV_per_atom": -1.031, "energy_above_hull_meV_per_atom": 63, "cohesive_energy_eV_per_atom": 4.77, "band_gap_eV": 0.0, "states_at_fermi_level_per_eV_per_atom": 0.12, "unenhanced_sommerfeld_coefficient_mJ_per_K2_per_mol_of_atoms": 0.28, "density_g_per_cm3": 9.56, "volume_Å3_per_atom": 26.29, "magnetic_order": "none", "formation_energy_with_spin_orbit_eV_per_atom": -1.003, "band_gap_with_spin_orbit_eV": 0.0, "states_at_fermi_level_with_spin_orbit_per_eV_per_atom": 0.14, "dimensions_of_bonding": 3, "is_polar": false, "nearest_neighbours_Å": {"Pd–Bi": 2.73, "La–Pd": 3.41}, "neighbours": {"La": "6 Pd at 3.41 Å and 6 Bi at 3.41 Å", "Pd": "3 Bi at 2.73 Å and 6 La at 3.41 Å", "Bi": "3 Pd at 2.73 Å and 6 La at 3.41 Å"}, "lowest_mixture_of_other_formulas": [{"formula": "La3Pd3Bi4", "space_group": "I-43d", "share_of_atoms": 0.556, "formation_energy_eV_per_atom": -0.97, "structure_is_by_analogy": true}, {"formula": "LaBi", "space_group": "Fm-3m", "share_of_atoms": 0.222, "formation_energy_eV_per_atom": -1.305, "structure_is_from": "the Materials Project"}, {"formula": "LaPd3", "space_group": "Pm-3m", "share_of_atoms": 0.222, "formation_energy_eV_per_atom": -0.818, "structure_is_from": "the Materials Project"}], "energy_above_that_mixture_meV_per_atom": -20}, "measured": ["Measured on LaPdBi (F-43m): band gap 0.05 eV (polycrystal, thermal activation of resistivity above room temperature)."], "structure": {"cell": {"a": 4.723, "c": 8.166}, "sites": [["La", "2a", 0, 0, 0], ["Pd", "2c", "1/3", "2/3", 0.25], ["Bi", "2d", "1/3", "2/3", 0.75]], "relaxed_in": "r²SCAN+rVV10", "before_relaxation": {"source": "a calculated one from the Open Quantum Materials Database", "space_group": "P6_3/mmc", "cell": {"a": 4.763, "c": 8.16}, "sites": [["La", "2a", 0, 0, 0], ["Pd", "2c", "1/3", "2/3", 0.25], ["Bi", "2d", "1/3", "2/3", 0.75]]}}, "notes_on_the_results": {"notes": ["The values with spin–orbit coupling rest on a further run, with no atom moved. All the others leave it out. In our tests on four compounds of Pb, formation energies lay 0.12 eV per atom below measured enthalpies on average without the coupling, and 0.03 below with it. The coupling's change in the states at the Fermi level is only rough, above all near a band's edge, since its tetrahedra aren't corrected for the bands' curvature. The states vary steeply with energy near the Fermi level, so their average can be far from the density at that level itself.", "The crystal lies 63 meV per atom above another structure of this formula, one from the Materials Project in space group F-43m. That structure has a formation energy of −1.094 eV per atom and 27.2 Å³ per atom, and is listed with 3 atoms in its primitive cell. On its own mesh of k-points, that structure's gap is 0.4 eV in r²SCAN+rVV10 (a full calculation, which looks between those k-points, may find it up to 1 eV narrower, or closed).", "The relaxed crystal is itself among the listed phases, one built by analogy with a form of LaPdSb.", "No lower state came from starting with parallel spins.", "It has no gap, as the valence and conduction bands overlap, by at least 0.38 eV.", "With spin–orbit coupling it has no gap, as the valence and conduction bands overlap by at least 0.30 eV. Without it there is none, as they overlap by at least 0.38 eV. The two overlaps come from different k-points, so a change in them needn't all be the coupling's."], "on_the_method": {"known_error": "On compounds with a large volume per atom in our tests, it missed measured formation enthalpies by 0.06 eV per atom and volumes by 1.7% on average. Its competing phases and elements may have used any of our builds. Put on one zero, their energies agreed within 0.13 meV per atom in nine of ten, but about one magnetic run in fifty ended in another state."}}, "run_times": {"relaxation_and_ground_state": ["The learned potential PET-MAD, first guess at the structure, which DFT may not use (6 atoms): 11 s on 4 vCPUs (Intel Xeon).", "r²SCAN+rVV10 single point, 5 runs (6 atoms): from 6 s (320 k-points, light settings) to 17 s (320 k-points, spin-polarised, light settings) on 4 vCPUs, summing to 52 s.", "r²SCAN+rVV10 relaxation (6 atoms, 320 k-points, 4 steps): 16 s on 4 vCPUs (AMD EPYC).", "r²SCAN+rVV10 single point with band energies, 2 runs (6 atoms, 405 k-points): 8 s (bands at 8 k-points) and 16 s (bands at 128 k-points) on 4 vCPUs.", "r²SCAN+rVV10 single point with band energies (6 atoms, 405 k-points, bands at 382 k-points): 9 s on 16 vCPUs (AMD EPYC).", "r²SCAN+rVV10 single point with density of states (6 atoms, 144 k-points, 1,152-point k-mesh for the density of states): 18 s on 4 vCPUs (Intel Xeon).", "r²SCAN+rVV10+SOC single point with density of states (6 atoms, 144 k-points, 1,152-point k-mesh for the density of states): 11 s on 16 vCPUs (AMD EPYC).", "r²SCAN+rVV10+SOC single point with band energies (6 atoms, 144 k-points, bands at 10 k-points): 8 s on 16 vCPUs (AMD EPYC).", "Together these used 16 vCPU-minutes."]}}